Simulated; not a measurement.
{"formula": "AgMn2InTe4", "space_group": "I-42m", "property": "lattice thermal conductivity", "of": {"temperature_K": 300}, "method": {"name": "the phonons' Boltzmann equation with three-phonon, four-phonon and isotope scattering but none by spins, and wave-like tunnelling between branches, on forces from r²SCAN+rVV10", "program": "The DFT code, phono3py 4.13 and FourPhonon 1.3, with our own scripts for the force constants", "known_error": "In our test of r²SCAN near 300 K on 44 crystals that are bonded in three dimensions, it lay typically 13% above single crystals' measured values and 50% above polycrystals', and one in ten was off by a factor of 2. None of those was a metal or a magnet, or held hydrogen."}, "notes": ["The crystal is taken as perfectly ordered, and any mixing of its elements on one kind of site, as in a solid solution, would usually lower the conductivity, and greatly if their masses differ widely.", "The conductivity is a mean over directions, for the perfect lattice as it is at 0 K, whether or not that survives to this temperature.", "The force constants were fitted to the forces in 140 randomly displaced supercells, with Born charges found by perturbation theory with PBEsol+U, on the crystal as relaxed in that, with a U of 3.9 eV on Mn.", "The forces are those of the antiferromagnetic state that was calculated, at 0 K. Heat that the spins carry is left out, and so is their scattering of phonons. That scattering would lower the lattice's part, above all where the spins are disordered. In our test at 300 K, MnF₂, MnO and MnTe, and NiO and Fe₂O₃ with a U, came out at 0.7 to 1.4 times their measured conductivities, but Cr₂O₃ at 3.4 times.", "The strongest bonds set the cubic forces' share, which says little of a loosely held atom.", "The carriers' medians are weighted by the heat that each mode carries, and that of the free path needn't be the product of the other two. These medians follow whichever modes still carry the heat, so more scattering can raise them.", "Branches are counted from the lowest at each wavevector.", "The phonons' mesh has 1,210 wavevectors, and a listed mode's share of the heat is that of all its equivalent wavevectors together. The modes nearest Γ also stand for the longer waves that the mesh misses, so their shares, and those of the lowest frequencies, depend on the mesh. The four-phonon rates are sampled at random, so the lifetime and share of a mode that is scattered mostly that way can be far off.", "Tunnelling between branches is in the conductivity, and is left out of the shares of the heat and of the medians.", "The heat capacity and the diffusivity too are the vibrations' alone.", "Wavevectors q are in the reciprocal axes of the conventional cell.", "The values leave out spin–orbit coupling.", "The remaining notes are on the crystal's structure and ground state.", "Without a U, the gap in r²SCAN+rVV10 of a compound with moments on an open d shell can be several times too narrow.", "With spin–orbit coupling a gap in r²SCAN+rVV10 is usually too narrow, so it needn't be nearer the real one than the gap without.", "r²SCAN+rVV10 can choose the wrong magnetic order, or give one to a crystal that really has none."], "structure": {"cell": {"a": 6.384, "c": 12.572}, "sites": [["Ag", "2a", 0, 0, 0], ["Mn", "4d", 0, 0.5, 0.25], ["In", "2b", 0, 0, 0.5], ["Te", "8i", 0.2485, 0.2485, 0.1302]], "relaxed_in": "r²SCAN+rVV10", "starting_structure": "a calculated one from the Materials Project"}, "values": {"conductivity_W_per_m_K": 2.4, "conductivity_by_axis_W_per_m_K": {"a": 2.5, "b": 2.5, "c": 2.4}, "isotopically_pure_conductivity_W_per_m_K": 2.4, "conductivity_in_100_nm_grains_W_per_m_K": 1.3, "conductivity_by_axis_within_one_100_nm_grain_W_per_m_K": {"a": 1.4, "b": 1.4, "c": 1.3}, "frequency_below_which_heat_is_carried_in_100_nm_grains_cm-1": {"50%": 29, "90%": 82}, "percent_of_heat_by_the_lowest_three_branches_in_100_nm_grains": 57, "lattice_thermal_diffusivity_mm2_per_s": 1.9, "isochoric_heat_capacity_MJ_per_m3_K": 1.25, "heat_carriers": {"median_free_path_nm": 80, "median_speed_km_per_s": 1.5, "median_lifetime_ps": 50, "percent_of_heat_capacity_that_carries_half_the_heat": 0.66}, "frequency_below_which_heat_is_carried_cm-1": {"50%": 22, "90%": 62}, "percent_of_heat_by_frequency_cm-1": {"0 to 10": 13, "10 to 20": 33, "20 to 30": 25, "30 to 40": 6, "40 to 50": 8, "50 to 60": 5, "60 to 70": 3, "70 to 80": 2, "80 to 90": 1, "over 90": 4}, "percent_of_heat_by_branch": {"1": 31, "2": 26, "3": 18, "4": 1, "5": 4, "6": 2, "7 to 24": 18}, "modes_that_carry_the_most_heat": [{"branch": 3, "at": "q = (1/11, 0, 0)", "equivalent_wavevectors": 4, "frequency_cm-1": 15, "speed_km_per_s": 3.1, "lifetime_ps": 140, "percent_of_heat": 5.4}, {"branch": 1, "at": "q = (1/11, 0, 0)", "equivalent_wavevectors": 4, "frequency_cm-1": 8, "speed_km_per_s": 1.6, "lifetime_ps": 420, "percent_of_heat": 4.4}, {"branch": 3, "at": "q = (1/11, 0, 1/5)", "equivalent_wavevectors": 8, "frequency_cm-1": 24, "speed_km_per_s": 3.1, "lifetime_ps": 50, "percent_of_heat": 3.5}, {"branch": 2, "at": "q = (1/11, 0, 1/5)", "equivalent_wavevectors": 8, "frequency_cm-1": 13, "speed_km_per_s": 1.8, "lifetime_ps": 150, "percent_of_heat": 3.4}, {"branch": 3, "at": "q = (0, 0, 1/5)", "equivalent_wavevectors": 2, "frequency_cm-1": 16, "speed_km_per_s": 3.1, "lifetime_ps": 150, "percent_of_heat": 3.3}, {"branch": 2, "at": "q = (1/11, 0, 0)", "equivalent_wavevectors": 4, "frequency_cm-1": 8, "speed_km_per_s": 1.7, "lifetime_ps": 260, "percent_of_heat": 2.8}, {"branch": 3, "at": "q = (1/11, 1/11, 0)", "equivalent_wavevectors": 4, "frequency_cm-1": 22, "speed_km_per_s": 3.2, "lifetime_ps": 72, "percent_of_heat": 2.6}, {"branch": 1, "at": "q = (1/11, 0, 1/5)", "equivalent_wavevectors": 8, "frequency_cm-1": 8, "speed_km_per_s": 1.2, "lifetime_ps": 250, "percent_of_heat": 2.4}], "heat_capacity_weighted_anharmonic_linewidth_percent_of_frequency": 2.0, "cubic_forces_at_classical_thermal_displacements_percent_of_harmonic": 24, "four_phonon_percent_of_heat_carrying_phonons_scattering": 32, "tunnelling_percent_of_conductivity": 3}, "ground_state": {"method": "r²SCAN+rVV10", "program": "dft", "energy_above_hull_meV_per_atom": 14, "magnetic_order": "antiferromagnetic"}, "notes_on_the_results": {"notes": ["The conductivity would be 57% higher without four-phonon scattering, and 1% lower in the relaxation-time approximation.", "Our own correction for the longest sound waves, which phono3py's mesh samples poorly, gives 14% of the conductivity.", "The grains' walls are taken to scatter every phonon. The conductivity in grains includes 0.07 W/(m K) of tunnelling, which was calculated again with the walls' scattering added to the modes' widths. The values by axis within one grain include tunnelling.", "By the fitted force constants, the lowest optical mode at Γ is 35 cm⁻¹, moving the atoms mostly perpendicular to c, with 51% of its kinetic energy on Te, 32% on Ag and 16% on Mn; and the lowest mode of the waves that double the cell, at q = (1/2, 1/2, 0), is 26 cm⁻¹, moving the atoms mostly perpendicular to c, with 46% of its kinetic energy on Te, 36% on Ag and 18% on In. Under 40 cm⁻¹ the fit can be off by tens of cm⁻¹, and can hide a weak instability. A mode can be low because its atoms are heavy, so these shares needn't show which atom is held most loosely.", "A separate calculation of its harmonic spectrum, by frozen waves, found no imaginary mode at its own wavevectors."]}, "run_times": {"this_property": ["Drawing of randomly displaced supercells: 1 s on 4 vCPUs (AMD EPYC).", "r²SCAN+rVV10 single point, 144 runs (spin-polarised): from 9 s (24 atoms, 9 k-points) to 48 s (40 atoms, 12 k-points) on 16 vCPUs (AMD EPYC), summing to 57 min.", "PBEsol+U single point, 2 runs (8 atoms, spin-polarised): 9 s (32 k-points) and 19 s (147 k-points) on 4 vCPUs (AMD EPYC).", "PBEsol+U relaxation (8 atoms, 32 k-points, spin-polarised, 5 steps): 18 s on 4 vCPUs (AMD EPYC).", "PBEsol+U single point with band energies, 2 runs (8 atoms, 147 k-points, spin-polarised): 18 s (bands at 3 k-points) and 45 s (bands at 49 k-points) on 4 vCPUs (AMD EPYC).", "PBEsol+U DFPT permittivity and Born charges with their ground state (8 atoms, 5×5×5 k-mesh, 7×7×7 k-mesh for the density and further k-points of its own for the field's response, spin-polarised): 3.0 min on 16 vCPUs (AMD EPYC).", "phono3py and FourPhonon, phonon Boltzmann transport with three-phonon scattering and randomly sampled four-phonon processes, after a fit of force constants to given forces (8 atoms, 1,210 three-phonon q-points): 2.6 min on 16 vCPUs (AMD EPYC).", "Together these used 17 vCPU-hours."]}}